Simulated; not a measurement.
{"formula": "Ba2ZnIrO6", "space_group": "Fm-3m", "property": "effective masses", "method": {"name": "r²SCAN without spin–orbit coupling or phonons, as the bare bands' conductivity masses, averaged over each edge's carriers at 300 K", "program": "The DFT code and BoltzTraP2 26.3.1", "known_error": "We have no test on magnets, whose masses depend strongly on the functional."}, "notes": ["The distance to the next band is the least at one k-point, among the states within 0.1 eV of the edge.", "The masses are averaged over magnetic domains.", "Spin–orbit coupling on its heavy atoms can change the masses markedly.", "The moments are held in their order, which a real crystal may have lost at 300 K. Another order, even of nearly the same energy, can halve or double a heavy mass.", "The remaining notes are on the crystal's structure and ground state.", "The magnetic orders were compared without spin–orbit coupling, which is strong on Ir, and can change which is lowest.", "r²SCAN can choose the wrong magnetic order, or give one to a crystal that really has none."], "caution": "Some of these results are doubtful; see the notes after them.", "values": {"electron_mass_mₑ": 1.9, "electron_density_of_states_mass_mₑ": 1.8, "effective_density_of_conduction_states_at_300_K_per_cm3": 6e+19, "distance_to_the_next_conduction_band_of_its_spin_eV": 0.31, "hole_mass_mₑ": 2.6, "hole_density_of_states_mass_mₑ": 3.2, "effective_density_of_valence_states_at_300_K_per_cm3": 1.4e+20, "distance_to_the_next_valence_band_of_its_spin_eV": 0.28}, "structure": {"cell": {"a": 8.096}, "sites": [["Ba", "8c", 0.25, 0.25, 0.25], ["Zn", "4a", 0, 0, 0], ["Ir", "4b", 0.5, 0.5, 0.5], ["O", "24e", 0.2602, 0, 0]], "relaxed_in": "r²SCAN", "starting_structure": "a calculated one from the Alexandria database"}, "ground_state": {"method": "r²SCAN", "program": "dft", "energy_above_hull_meV_per_atom": 0, "magnetic_order": "antiferromagnetic"}, "notes_on_the_results": {"notes": ["The gap of these bands, 0.65 eV, is well under HSE06's, 1.80, so their edges may be other states than the real ones, or have other shapes.", "The magnetic cell is twice as large as the crystal's primitive cell. That folds the bands, so the next band can be the same one, brought from another wavevector.", "The remaining notes are on the crystal's structure and ground state.", "Without a U, the gap in r²SCAN of a compound with moments on an open d shell can be several times too narrow."]}, "run_times": {"this_property": ["r²SCAN single point with band energies, 5 runs (20 atoms, 150 k-points, spin-polarised): from 14 s (bands at 30 k-points) to 53 s (bands at 320 k-points) on 16 vCPUs (AMD EPYC), summing to 2.3 min.", "BoltzTraP2, band interpolation and Boltzmann transport (20 atoms, 12 bands, 306 irreducible k-points): 8 s on 4 vCPUs (AMD EPYC).", "Together these used 38 vCPU-minutes."]}}